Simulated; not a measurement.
{"formula": "Rb5O2Cl", "space_group": "I4/mcm", "property": "Bader charges", "method": {"name": "r²SCAN+rVV10, with Bader's analysis of the density", "program": "our DFT code", "known_error": "In our tests on over 100 crystals, our DFT code's and VASP's mean charges of an element differed by 0.01 e in the median, and by about 0.3 e at most, in perchlorates, where our DFT code's match a calculation with all the electrons."}, "notes": ["A Bader charge is not an oxidation state: in a salt it's usually smaller, and in an alloy it also counts how the atoms share the space.", "Our own script averages the atoms' charges, and gives any maximum of the density on a bond between two like atoms of a non-metal or metalloid to those atoms.", "The remaining notes are on the crystal's structure and ground state.", "The gap in r²SCAN+rVV10 is typically 20 to 30% too narrow, by our tests."], "values": {"mean_charges_e": {"Rb": 0.77, "O": -1.49, "Cl": -0.86}, "mean_basin_volumes_Å3": {"Rb": 26.7, "O": 20.1, "Cl": 36.7}}, "structure": {"cell": {"a": 7.873, "c": 13.577}, "sites": [["Rb", "4c", 0, 0, 0], ["Rb", "16l", 0.147, 0.647, 0.1199], ["O", "8h", 0.3374, 0.8374, 0], ["Cl", "4a", 0, 0, 0.25]], "relaxed_in": "r²SCAN+rVV10", "starting_structure": "a calculated one, made by putting other elements into a structure from the Materials Project or the Crystallography Open Database and relaxing it with the learned potential PET-OMat"}, "ground_state": {"method": "r²SCAN+rVV10", "program": "our DFT code", "energy_above_hull_meV_per_atom": 13, "magnetic_order": "none"}, "run_times": {"this_property": ["Our DFT code, r²SCAN+rVV10 single point with Bader charges (16 atoms, 5×5×5 k-mesh): 26 s on 4 vCPUs (Intel Xeon)."]}}